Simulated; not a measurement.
{"formula": "Pd2Ge", "space_group": "P-62m", "property": "relaxed structure and ground state", "method": {"name": "r²SCAN+D4", "program": "dft", "in_general": "The crystal is relaxed with density functional theory in a plane-wave PAW code, using r²SCAN+D4, with spin. That is r²SCAN, a meta-GGA functional, with the D4 correction for dispersion forces. DFT starts from a learned potential's guess (PET-MAD or PET-OMat) where that lies near the starting structure, and from the starting structure too where the guess goes far. A few collinear magnetic orders are tried wherever a moment survives, and the relaxation keeps the starting symmetry unless such an order lowers it. All this is at 0 K, for perfectly ordered crystals, without zero-point energy, spin–orbit coupling or a Hubbard U. D4 adds an attraction between pairs of atoms, whose strength goes by their elements, their numbers of neighbours and their estimated charges, and a term for triples. For many elements the pairs' strength can change abruptly with the number of neighbours, which put steps of up to 40 meV per atom in the energies of their measured crystals as we scaled the cells. Such steps turned up with Be, Na, Mg, K, Ca, Cr, Mn, Fe, Co, Ni, Rb, Sr, Tc, Ru, Pd, In, Sn, Cs, Ba, Eu, Re, Os, Tl and Pb, though seldom with some of them. Smaller ones, of up to about 7 meV per atom, also turned up with some of the other elements, most often Mo and W."}, "notes": ["The dispersion term of r²SCAN+D4 can change abruptly with an atom's number of neighbours. As we scaled measured crystals' cells, this put steps of up to 23 meV per atom in the energies of some with Pd. We didn't check this crystal or its elements' references for such a step. One could make its cell and energy wrong."], "structure": {"cell": {"a": 6.661, "c": 3.492}, "sites": [["Pd", "3f", 0.393, 0, 0], ["Pd", "3g", 0.7326, 0, 0.5], ["Ge", "1a", 0, 0, 0], ["Ge", "2d", "1/3", "2/3", 0.5]], "relaxed_in": "r²SCAN+D4", "starting_structure": "a calculated one from the Materials Project", "before_relaxation": {"space_group": "P-62m", "cell": {"a": 6.693, "c": 3.498}, "sites": [["Pd", "3f", 0.3936, 0, 0], ["Pd", "3g", 0.7334, 0, 0.5], ["Ge", "1a", 0, 0, 0], ["Ge", "2d", "1/3", "2/3", 0.5]]}}, "values": {"volume_Å3_per_atom": 14.91, "density_g_per_cm3": 10.6, "formation_energy_eV_per_atom": -0.537, "band_gap_eV": 0.0, "magnetic_order": "none"}, "notes_on_the_results": {"notes": ["Relaxed Pd₂Ge: space group P-62m, 9 atoms in the primitive cell, 14.91 Å³ per atom, 10.60 g/cm³", "Neighbours: Pd1 has 5 Ge (1 at 2.62 and 4 at 2.69 Å) and 6 Pd (2 at 2.86 and 4 at 2.90 Å). Pd2 has 4 Ge (2 at 2.47 and 2 at 2.49 Å) and 6 Pd (2 at 2.86 and 4 at 2.90 Å). Ge1 has 9 Pd (6 at 2.49 and 3 at 2.62 Å) [tricapped trigonal prism]. Ge2 has 9 Pd (3 at 2.47 and 6 at 2.69 Å). The shortest Ge–Ge distance is 3.49 Å.", "Formation energy: −0.537 eV per atom, from fcc Pd (space group Fm-3m, ferromagnetic in r²SCAN+D4, unlike the real metal; the moments lower it by about 10 meV per atom) and Ge (space group Fd-3m).", "Magnetism: no moments. No lower state came from starting with parallel spins.", "Band gap (r²SCAN+D4): none, so it is a metal. Its electrons could fill whole bands, but these overlap the next by at least 1.97 eV. The density of states at the Fermi level, averaged over about 0.1 eV, is 0.21 per eV per atom."]}, "run_times": {"this_calculation": ["r²SCAN+D4 single point, 5 runs (9 atoms): from 11 s (112 k-points, spin-polarised) to 32 s (896 k-points) on 4 vCPUs (Intel Xeon), summing to 1.7 min.", "r²SCAN+D4 relaxation (9 atoms, 396 k-points, 6 steps): 31 s on 4 vCPUs (Intel Xeon).", "r²SCAN+D4 relaxation (9 atoms, 896 k-points, 5 steps): 31 s on 16 vCPUs (AMD EPYC).", "r²SCAN+D4 single point with band energies (9 atoms, 396 k-points, bands at 158 k-points): 22 s on 4 vCPUs (Intel Xeon).", "Together these used 19 vCPU-minutes."]}}